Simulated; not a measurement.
{"formula": "NiTa2O6", "space_group": "P4_2/mnm", "property": "surface energy and band edges", "of": {"face": "(1 1 0)", "termination": "2 O, with O at 0.09 Å beneath it as cut"}, "method": {"name": "r²SCAN+U (U = 2.4 eV on Ni) on a slab, with HSE06 for the band edges that are marked so", "program": "dft", "known_error": "Magnets with a gap are untested, and on ten faces of other crystals ionisation energies were on average 0.8 eV too low in r²SCAN and 0.4 eV off in HSE06, and up to 1.7 and 1.1 too low. No slab in those tests had a U."}, "notes": ["The slab was started in the crystal's magnetic order, and no other was tried at the face.", "The band edges are the crystal's own, and leave out the face's states in the gap.", "The moments are sizes, for each element's outermost atoms, however deep those lie. Each is within a sphere whose radius is about 0.4 of its atom's shortest bond, so a change in that bond at the face changes the value by that alone.", "The cut breaks 6.6 Ta–O (1.99 Å) and 3.3 Ni–O (2.07 Å) bonds per nm², for the two new faces together.", "With a U, the d or f electrons at a face may have several states, and no other was sought.", "The slab is bare and stoichiometric. A learned potential (PET-OMat) chose its cut and starting positions, from which r²SCAN+U relaxed it, with its middle held. A reconstruction may have been missed.", "The values leave out spin–orbit coupling.", "The remaining notes are on the crystal's structure and ground state.", "In our tests on oxides of divalent Mn or Ni, the gap in r²SCAN with a U was mostly too narrow, by up to 1.8 eV.", "r²SCAN+U can choose the wrong magnetic order, or give one to a crystal that really has none."], "caution": "Some of these results are doubtful; see the notes after them.", "structure": {"cell": {"a": 4.73, "c": 9.114}, "sites": [["Ni", "2a", 0, 0, 0], ["Ta", "4e", 0, 0, 0.3314], ["O", "4f", 0.31, 0.31, 0], ["O", "8j", 0.2971, 0.2971, 0.3255]], "relaxed_in": "r²SCAN+U (U = 2.4 eV on Ni)", "starting_structure": "a measured one from the Crystallography Open Database", "slab": {"atoms": 216, "thickness_A": 20.1, "surface_cell": {"a": 9.11, "b": 13.38, "gamma": 90.0}}}, "values": {"surface_energy_J_per_m2": 1.18, "ionisation_energy_eV": 7.95, "electron_affinity_eV": 4.58, "ionisation_energy_hse06_eV": 8.74, "electron_affinity_hse06_eV": 4.32, "gap_at_face_eV": 2.4, "filled_surface_states_above_valence_top_eV": 0.67, "empty_surface_states_below_conduction_bottom_eV": 0.3, "tensile_surface_stress_averaged_over_directions_N_per_m": 0.6, "outer_atoms_move_out_from_slab_middle_A": {"O": -0.04}, "moment_within_spheres_of_topmost_atoms_μB": {"Ni": 1.69}, "their_moment_within_spheres_in_the_crystal_μB": {"Ni": 1.71}}, "ground_state": {"method": "r²SCAN+U", "program": "dft", "energy_above_hull_meV_per_atom": 0, "magnetic_order": "antiferromagnetic"}, "notes_on_the_results": {"notes": ["The slab's own levels were read only on its energy's coarse mesh, so its states may reach further into the gap.", "The surface stress isn't converged with thickness: a thinner slab gives 1.4 N/m."]}, "run_times": {"this_property": ["The learned potential PET-OMat, first guess at the structure, which DFT may not use (36 atoms): 12 s on 4 vCPUs (AMD EPYC).", "The learned potential PET-OMat, screening and relaxations of candidate slabs, 4 runs: from 63 s (at most 96 atoms, 1 face) to 11 min (at most 200 atoms, 9 faces) on 16 vCPUs, summing to 16 min.", "r²SCAN+U relaxation in a fixed cell, 2 runs (4 k-points, spin-polarised, cell with vacuum): 30 min (216 atoms, 8 steps) and 38 min (144 atoms, 5 steps) on 32 vCPUs (AMD EPYC).", "r²SCAN+U relaxation in a fixed cell, 4 runs (8 k-points, spin-polarised, cell with vacuum): from 11 min (72 atoms, 6 steps) to 61 min (108 atoms, 6 steps) on 16 vCPUs, summing to 1.8 h.", "r²SCAN+U single point, 3 runs (spin-polarised, cell with vacuum): from 13 min (108 atoms, 15 k-points) to 26 min (216 atoms, 6 k-points) on 32 vCPUs, summing to 60 min.", "r²SCAN+U single point, 9 runs (spin-polarised): from 21 s (36 atoms, 48 k-points) to 14 min (108 atoms, 15 k-points, cell with vacuum) on 16 vCPUs, summing to 31 min.", "r²SCAN+U single point with band energies, out of memory (216 atoms, 6 k-points, bands at 12 k-points, spin-polarised, cell with vacuum): 36 min on 32 vCPUs (Intel Xeon).", "HSE06 single point with band energies (36 atoms, 12 k-points, bands at 3 k-points, spin-polarised): 5.4 min on 16 vCPUs (AMD EPYC).", "r²SCAN+U single point with band energies (36 atoms, 12 k-points, bands at 1 k-point, spin-polarised): 82 s on 4 vCPUs (AMD EPYC).", "r²SCAN+U single point with band energies, 2 runs (108 atoms, 15 k-points, spin-polarised, cell with vacuum): 24 min (bands at 18 k-points) and 38 min (bands at 22 k-points) on 32 vCPUs (Intel Xeon).", "r²SCAN+U single point with band energies (36 atoms, 45 k-points, bands at 1 k-point, spin-polarised): 32 s on 16 vCPUs (Intel Xeon).", "HSE06 single point (144 atoms, 2 k-points, spin-polarised, cell with vacuum): 4.6 h on 32 vCPUs (Intel Xeon).", "HSE06 single point, unfinished, 2 runs (72 atoms, 6 k-points, spin-polarised, cell with vacuum): 6.0 h each on 16 vCPUs (AMD EPYC).", "Together these used 504 vCPU-hours.", "These runs were for 3 cuts of its faces together."]}}